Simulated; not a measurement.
{"formula": "Ag2NiPdO4", "space_group": "P2/m", "property": "magnetocrystalline anisotropy and orbital moments", "method": {"name": "r²SCAN with spin–orbit coupling, by second variation with a local stand-in for r²SCAN's exchange–correlation kernel in the spins' response", "program": "dft", "known_error": "On 20 ferromagnetic metals in our tests, given their measured structures and orders, it had the measured easy direction for 15 and the anisotropy constant within a factor of two for 10, but another order can reverse its sign."}, "notes": ["The finest k-mesh has 1,792 points, with 116 empty bands and a smearing of 0.1 eV.", "An element's sites are numbered as they come in the structure.", "The remaining notes are on the crystal's structure and ground state.", "r²SCAN+U can choose the wrong magnetic order, or give one to a crystal that really has none."], "caution": "The crystal's structure or ground state is in some doubt; see the notes after the results.", "structure": {"cell": {"a": 5.28, "b": 3.045, "c": 6.454, "beta": 106.17}, "sites": [["Ag", "1a", 0, 0, 0], ["Ag", "1e", 0.5, 0.5, 0], ["Ni", "1f", 0, 0.5, 0.5], ["Pd", "1g", 0.5, 0, 0.5], ["O", "2m", 0.1158, 0, 0.3347], ["O", "2n", 0.3975, 0.5, 0.664]], "relaxed_in": "r²SCAN+U (U = 2.4 eV on Ni)", "starting_structure": "a calculated one, made by putting other elements into a structure from the Materials Project or the Crystallography Open Database and relaxing it with the learned potential PET-OMat"}, "values": {"anisotropy_constant_MJ_per_m3": null}, "ground_state": {"method": "r²SCAN+U", "program": "dft", "energy_above_hull_meV_per_atom": 0, "magnetic_order": "antiferromagnetic"}, "notes_on_the_results": {"notes": ["None of the figures below is given as a value, since it is an oxide or a halide that comes out as a metal, which is often false and then spoils the anisotropy.", "Spin–orbit coupling is added to the collinear state by second variation. In r²SCAN the spin moments within atomic spheres are Ni ±1.59, O2 ±0.05 μB. This calculation leaves out the U, so its moments and gap differ from the ground state's.", "The easiest direction comes out as [3 0 −1]. Spins along [304] cost 0.0344 meV per magnetic atom more, and along b, the hardest, 0.0559. The barrier between the first two is K = 0.055 MJ/m³, to within about 0.006 from the k-points and their smearing.", "Orbital moments within atomic spheres, in second variation, with the spins along [3 0 −1] and then along [304], and positive where parallel to the atom's spin: Ni 0.074 and 0.075 μB.", "In the calculated order, spins are opposed in all of the Ni–Ni pairs at 3.04 Å. The real crystal's pattern can be another.", "The remaining notes are on the crystal's structure and ground state.", "The crystal comes out as a metal with its U, which suits insulators: a U favours moments, and an order of charges or orbitals that would open a gap can be missed."]}, "run_times": {"this_property": ["r²SCAN single point with force-theorem magnetic anisotropy, 2 runs (16 atoms, 224 k-points, spin-polarised): 66 s and 4.0 min (1,792-point k-mesh for the non-self-consistent bands) on 16 vCPUs (AMD EPYC).", "pymatgen, Ewald sums of magnetic dipoles: 1 s on 4 vCPUs (AMD EPYC).", "Together these used 82 vCPU-minutes."]}}